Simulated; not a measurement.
{"formula": "CaCu3Ru4O12", "space_group": "Im-3", "property": "shifts of the vibrations at Γ with pressure", "method": {"name": "harmonic modes at Γ, from force constants by displacements in r²SCAN, in cells with 2% less and more volume, with the shape and atoms relaxed, in the same magnetic order", "program": "The DFT code, with our own scripts for the modes and their slopes", "known_error": "In our only test on a metal, Sb, the slope was nearly twice the measured one, while in 14 insulators without moments, half of 62 measured slopes, all under 10 cm⁻¹ per GPa, were met within 0.4."}, "notes": ["A Grüneisen parameter is −d ln ν/d ln V, and a slope is that times the frequency over the bulk modulus, both at zero pressure and 0 K.", "In our tests, two codes' Grüneisen parameters differed by up to 0.15 for lines above 170 cm⁻¹, and mostly by up to 0.4 for those from 90 to 150, and none under 90 was compared. For a line near 90 cm⁻¹ that pressure softens fast, they were −5.9 and −4.4.", "In our tests on 20 non-magnetic metals in r²SCAN, 1.5 times the k-points along each axis changed the highest line's Grüneisen parameter by 3% or less in 18, and by 10 and 14% in the other two.", "The k-points can move a metal's low modes far: in our tests a denser mesh raised one by half in one metal, and made a large imaginary one real in another.", "The remaining notes are on the crystal's structure and ground state.", "r²SCAN binds monovalent Cu in oxides too weakly against divalent Cu and the metal, by about 0.1 eV for each Cu atom in our test against measurement. So it makes Cu₂O unstable against CuO and Cu, though the real one is stable.", "Without a U, r²SCAN can turn an insulating oxide or halide with moments into a metal.", "r²SCAN can give a metal moments that are too large, or that the real one lacks, and can choose the wrong order."], "caution": "Some of these results are doubtful; see the notes after them.", "structure": {"cell": {"a": 7.411}, "sites": [["Ca", "2a", 0, 0, 0], ["Cu", "6b", 0, 0.5, 0.5], ["Ru", "8c", 0.25, 0.25, 0.25], ["O", "24g", 0, 0.1724, 0.3082]], "relaxed_in": "r²SCAN", "starting_structure": "a measured one from the Crystallography Open Database"}, "values": {"highest_mode_slope_cm-1_per_GPa": 4.8, "highest_mode_gruneisen_parameter": 1.87, "least_gruneisen_parameter_of_modes_from_50_cm-1": -0.79, "modes": [{"frequency_cm-1": 129, "symmetry": "Tu", "allowed_in": "infrared", "gruneisen_parameter": 3.9, "slope_cm-1_per_GPa": 2.1, "kinetic_energy_and_motion": "Ca 69%, Ru 21%"}, {"frequency_cm-1": 154, "symmetry": "Tu", "allowed_in": "infrared", "gruneisen_parameter": 0.8, "slope_cm-1_per_GPa": 0.5, "kinetic_energy_and_motion": "Cu 72%, Ru 23%"}, {"frequency_cm-1": 176, "symmetry": "Tu", "allowed_in": "infrared", "gruneisen_parameter": 0.99, "slope_cm-1_per_GPa": 0.7, "kinetic_energy_and_motion": "Cu 56%, O 32%"}, {"frequency_cm-1": 180, "symmetry": "Au", "allowed_in": "neither Raman nor infrared", "gruneisen_parameter": 0.25, "slope_cm-1_per_GPa": 0.2, "kinetic_energy_and_motion": "Ru 91%"}, {"frequency_cm-1": 185, "symmetry": "Tg", "allowed_in": "Raman", "gruneisen_parameter": -0.79, "slope_cm-1_per_GPa": -0.6, "kinetic_energy_and_motion": "O 100%"}, {"frequency_cm-1": 186, "symmetry": "Eu", "allowed_in": "neither Raman nor infrared", "gruneisen_parameter": 0.82, "slope_cm-1_per_GPa": 0.6, "kinetic_energy_and_motion": "Ru 92%"}, {"frequency_cm-1": 227, "symmetry": "Tu", "allowed_in": "infrared", "gruneisen_parameter": 1.35, "slope_cm-1_per_GPa": 1.3, "kinetic_energy_and_motion": "Cu 47%, Ru 41%"}, {"frequency_cm-1": 245, "symmetry": "Tu", "allowed_in": "infrared", "gruneisen_parameter": 0.82, "slope_cm-1_per_GPa": 0.8, "kinetic_energy_and_motion": "O 59%, Ru 26%"}, {"frequency_cm-1": 272, "symmetry": "Eg", "allowed_in": "Raman", "gruneisen_parameter": 0.89, "slope_cm-1_per_GPa": 1.0, "kinetic_energy_and_motion": "O 100%"}, {"frequency_cm-1": 285, "symmetry": "Tu", "allowed_in": "infrared", "gruneisen_parameter": 1.41, "slope_cm-1_per_GPa": 1.7, "kinetic_energy_and_motion": "Ru 51%, O 39%"}, {"frequency_cm-1": 328, "symmetry": "Tu", "allowed_in": "infrared", "gruneisen_parameter": 1.37, "slope_cm-1_per_GPa": 1.9, "kinetic_energy_and_motion": "Ru 50%, Cu 35%, O 16%"}, {"frequency_cm-1": 363, "symmetry": "Tu", "allowed_in": "infrared", "gruneisen_parameter": 1.12, "slope_cm-1_per_GPa": 1.7, "kinetic_energy_and_motion": "O 49%, Cu 25%, Ru 22%"}, {"frequency_cm-1": 393, "symmetry": "Ag", "allowed_in": "Raman", "gruneisen_parameter": 0.68, "slope_cm-1_per_GPa": 1.1, "kinetic_energy_and_motion": "O 100%"}, {"frequency_cm-1": 442, "symmetry": "Tg", "allowed_in": "Raman", "gruneisen_parameter": 2.39, "slope_cm-1_per_GPa": 4.5, "kinetic_energy_and_motion": "O 100%; stretches Cu–O"}, {"frequency_cm-1": 485, "symmetry": "Tg", "allowed_in": "Raman", "gruneisen_parameter": 3.79, "slope_cm-1_per_GPa": 7.7, "kinetic_energy_and_motion": "O 100%; stretches Ru–O"}, {"frequency_cm-1": 487, "symmetry": "Ag", "allowed_in": "Raman", "gruneisen_parameter": 1.6, "slope_cm-1_per_GPa": 3.3, "kinetic_energy_and_motion": "O 100%; stretches Cu–O"}, {"frequency_cm-1": 537, "symmetry": "Eg", "allowed_in": "Raman", "gruneisen_parameter": 1.37, "slope_cm-1_per_GPa": 3.1, "kinetic_energy_and_motion": "O 100%; stretches Cu–O"}, {"frequency_cm-1": 555, "symmetry": "Tu", "allowed_in": "infrared", "gruneisen_parameter": 2.11, "slope_cm-1_per_GPa": 4.9, "kinetic_energy_and_motion": "O 85%; stretches Cu–O and Ru–O"}, {"frequency_cm-1": 556, "symmetry": "Eu", "allowed_in": "neither Raman nor infrared", "gruneisen_parameter": 2.59, "slope_cm-1_per_GPa": 6.1, "kinetic_energy_and_motion": "O 92%; stretches Ru–O"}, {"frequency_cm-1": 560, "symmetry": "Au", "allowed_in": "neither Raman nor infrared", "gruneisen_parameter": 2.65, "slope_cm-1_per_GPa": 6.3, "kinetic_energy_and_motion": "O 91%; stretches Ru–O"}, {"frequency_cm-1": 567, "symmetry": "Tu", "allowed_in": "infrared", "gruneisen_parameter": 2.27, "slope_cm-1_per_GPa": 5.4, "kinetic_energy_and_motion": "O 89%; stretches Ru–O and Cu–O"}, {"frequency_cm-1": 584, "symmetry": "Tg", "allowed_in": "Raman", "gruneisen_parameter": 2.23, "slope_cm-1_per_GPa": 5.5, "kinetic_energy_and_motion": "O 100%; stretches Ru–O"}, {"frequency_cm-1": 604, "symmetry": "Tu", "allowed_in": "infrared", "gruneisen_parameter": 1.87, "slope_cm-1_per_GPa": 4.8, "kinetic_energy_and_motion": "O 92%; stretches Cu–O and Ru–O"}], "bulk_modulus_GPa": 237}, "ground_state": {"method": "r²SCAN", "program": "dft", "energy_above_hull_meV_per_atom": 5, "magnetic_order": "ferrimagnetic"}, "notes_on_the_results": {"notes": ["If it's really a metal, free electrons largely hide the infrared lines.", "A separate calculation of its harmonic spectrum, by frozen waves, found no imaginary mode at its own wavevectors.", "The remaining notes are on the crystal's structure and ground state.", "The ground state leaves out spin–orbit coupling, which is strong on Ru, and can change or remove the moments, and with them the order and any gap."]}, "run_times": {"this_property": ["r²SCAN relaxation in a fixed cell, 3 runs (20 atoms, 8×8×8 k-mesh, spin-polarised): from 23 s (3 steps) to 26 s (4 steps) on 16 vCPUs (AMD EPYC), summing to 75 s.", "r²SCAN finite-difference Γ-point phonons with their ground state, 3 runs (20 atoms, 8×8×8 k-mesh, spin-polarised): 16 to 17 min each on 16 vCPUs (AMD EPYC), summing to 49 min.", "Together these used 13 vCPU-hours."]}}